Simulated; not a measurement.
{"formula": "GaAl3N4", "space_group": "Cm", "property": "spin–orbit splittings at the band edges", "method": {"name": "r²SCAN with spin–orbit coupling", "program": "dft", "known_error": "In our tests on 11 semiconductors with no atom heavier than tellurium, r²SCAN's split-off energies were typically 5% under the measured ones (in Carrier and Wei, arXiv:cond-mat/0403409), while its gaps are usually too narrow, and its spin splittings have had only one test against measurement (Sakano et al., arXiv:1205.3005)."}, "notes": ["The bands, and so the gap, were made self-consistent with spin–orbit coupling, with no atom moved.", "Coordinates of k are in the reciprocal axes of the conventional cell.", "The remaining notes are on the crystal's structure and ground state.", "The gap in r²SCAN is typically 20 to 30% too narrow, by our tests."], "structure": {"cell": {"a": 11.437, "b": 3.125, "c": 5.41, "beta": 118.23}, "sites": [["Ga", "2a", 0, 0, 0], ["Al", "2a", 0.2479, 0, 0.5825], ["Al", "2a", 0.4992, 0, 0.4999], ["Al", "2a", 0.7503, 0, 0.0836], ["N", "2a", 0.1937, 0, 0.1936], ["N", "2a", 0.4357, 0, 0.7633], ["N", "2a", 0.6886, 0, 0.6899], ["N", "2a", 0.9389, 0, 0.2791]], "relaxed_in": "r²SCAN", "starting_structure": "an ordered model of a disordered alloy, made by putting other elements into a structure from the Materials Project or the Crystallography Open Database and relaxing it with the learned potential PET-OMat"}, "values": {"r²SCAN_gap_without_the_coupling_eV": 4.1, "r²SCAN_gap_with_the_coupling_eV": 4.1, "valence_top_at": "near k = (0, 0.02, 0)", "conduction_bottom_at": "Γ", "valence_spin_splitting_meV": 3, "valence_spin_splitting_coefficient_α_eV_Å": 0.06, "conduction_spin_splitting_meV": 0, "conduction_spin_splitting_coefficient_α_eV_Å": "under 0.05"}, "measured": ["Measured on Al0.75Ga0.25N (alloy, wurtzite, P63mc): band gap 5.25 eV (film, 300 K, deep-UV photoluminescence).", "Measured on Al3GaN4 (alloy, P63mc): band gap 5.2 eV (film, doped, 295 K, photoluminescence)."], "ground_state": {"method": "r²SCAN", "program": "dft", "energy_above_hull_meV_per_atom": 5, "magnetic_order": "none"}, "notes_on_the_results": {"notes": ["Without the coupling, the valence edge at Γ has three levels within 116 meV. With it, the second pair of levels there lies 71 meV lower than the first, and the third 119 meV lower. The closest fit to one threefold level has a split-off energy of 19 meV. That doesn't count as a value, since unrelated levels can fit so small an energy by chance.", "Without the coupling, the conduction edge isn't a threefold level that lies clear of the other bands, so it gets no split-off energy.", "Spins at the valence edge: the band's two branches lie 3.3 meV apart. The edge lies 0.034 Å⁻¹ from Γ, where time reversal makes them meet, and 1.1 meV higher than the band there. Near Γ they part by 2αk, with a linear coefficient α of 0.06 eV Å roughly across [2 0 3] and next to nothing along it. The spins circle round the point at right angles to k, in Rashba's pattern. Their component along any one axis makes up at most 77% of their squared length, with each direction of k weighted by its splitting squared. By the same measure, Rashba's pattern makes up 92%.", "Spins at the conduction edge: the band's two branches lie within 1 meV of each other. Near Γ they have no splitting that is linear in k, or one with a coefficient under 0.05 eV Å."]}, "run_times": {"this_property": ["r²SCAN+SOC single point with band energies (8 atoms, 120 k-points, with a search for the band edges over many further k-points): 11 s on 16 vCPUs (AMD EPYC)."]}}